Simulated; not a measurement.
{"formula": "CrPt2Cu", "space_group": "P4/mmm", "property": "magnetic ground state among collinear orders", "method": {"name": "r²SCAN", "program": "dft", "known_error": "On metals of V to Ni other than oxides and halides in our tests, it told rightly whether a magnet has a net moment or is an antiferromagnet in 82 of 96, made strong magnets' net moments 14% too large on average, and gave moments to 13 of 22 that have no magnetic order. Its competing phases and elements may have used any of our builds. Put on one zero, their energies agreed within 0.13 meV per atom in nine of ten, but about one magnetic run in fifty ended in another state."}, "notes": ["The moments are spins alone, and a site's is that within a sphere whose radius is about 0.4 of its atom's shortest bond.", "The values with spin–orbit coupling rest on a further run, with no atom moved and the spins started along c. All the others leave it out.", "The polarisation is averaged over about 0.1 eV.", "Moments that are too large can reverse the polarisation's sign, as they do in iron.", "r²SCAN puts the magnetic metals Cr, Fe and Co too low in energy beside many of their compounds, so one that has been made can seem unstable, most of all where that element is among its competing phases.", "In our tests r²SCAN made most magnetic metals' net moments too large, a few by over half. A weak moment can be several times too large, and even a large one may not be real."], "caution": "Some of these results are doubtful; see the notes after them.", "structure": {"cell": {"a": 3.908, "c": 3.659}, "sites": [["Cr", "1a", 0, 0, 0], ["Pt", "2e", 0, 0.5, 0.5], ["Cu", "1c", 0.5, 0.5, 0]], "relaxed_in": "r²SCAN", "starting_structure": "a calculated one from the Alexandria database"}, "values": {"magnetic_order": "ferromagnetic", "kind_of_order_is_decided_in_this_method": true, "net_moment_μB_per_formula_unit": 3.29, "magnetisation_T": 0.69, "site_moments_μB": {"Cr": 3.17, "Pt": -0.04}, "spin_polarisation_at_fermi_level_percent": 71, "with_spin_orbit": {"sizes_of_spin_moments_μB": {"Cr": 3.16}, "net_spin_moment_μB_per_formula_unit": 3.29}, "without_it_on_the_same_k_points": {"sizes_of_spin_moments_μB": {"Cr": 3.17}, "net_spin_moment_μB_per_formula_unit": 3.29}, "list_of_orders": [{"order": "parallel spins", "energy_meV_per_magnetic_atom": 0}, {"order": "spins opposed in none of the Cr–Cr pairs at 3.66 Å and 1/4 at 3.91 Å", "energy_meV_per_magnetic_atom": 45}, {"order": "spins opposed in all of the Cr–Cr pairs at 3.66 Å and all at 3.91 Å", "energy_meV_per_magnetic_atom": 50}, {"order": "spins opposed in all of the Cr–Cr pairs at 3.66 Å and half at 3.91 Å", "energy_meV_per_magnetic_atom": 123}]}, "ground_state": {"method": "r²SCAN", "program": "dft", "energy_above_hull_meV_per_atom": 20}, "notes_on_the_results": {"notes": ["By their coarse meshes of k-points, the list's energies can be several meV off.", "This is the lowest state found from seven collinear starts. The list's distances and energies, per Cr, are from rougher runs with fewer k-points, on the structure relaxed from parallel spins. With the two compared states relaxed and with the full k-points, the best other state of short period (spins opposed in all of the pairs at 3.66 Å and all at 3.91 Å) lies 49 meV per Cr higher. An order that turns over less often, as with two layers up and two down, or unevenly, as with one spin in four, lies closer to parallel spins, at +45 meV per Cr in the rougher runs, but isn't counted as the best other state. The list leaves out further states, from +158 up."]}}